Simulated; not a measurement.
{"formula": "Sc6Co2Sn", "space_group": "Immm", "property": "magnetic ordering temperature, exchange couplings and magnons", "method": {"name": "r²SCAN linear response, with a classical Monte Carlo", "program": "The DFT code and UppASD 6.0.2"}, "notes": ["The spins are turned slightly, with all the electrons free to relax, and the energy is mapped on E = −Σ J e·e over pairs of unit vectors, so a positive J favours parallel spins.", "The response is on a k-mesh of 256 points, with 192 empty bands and a smearing of 0.1 eV.", "The model leaves out anisotropy, which can hold a collinear order against a small gain.", "The Curie–Weiss temperature is much rougher than an ordering temperature, and can have the wrong sign where couplings compete.", "A coupling's neighbours are the number of such pairs that an atom of its first site has, on average.", "An element's sites are numbered as they come in the structure.", "The values leave out spin–orbit coupling.", "The remaining notes are on the crystal's structure and ground state.", "r²SCAN puts the magnetic metals Cr, Fe and Co too low in energy beside many of their compounds, so one that has been made can seem unstable, most of all where that element is among its competing phases."], "caution": "Some of these results are doubtful; see the notes after them.", "values": {"curie_temperature_K": null, "mean_field_temperature_K": null, "curie_weiss_temperature_K": 21, "model_keeps_the_order": false, "magnon_bandwidth_meV": null, "mean_spins_within_spheres_μB": {"Co2": 0.34}, "chief_couplings": [{"pair": "Co2–Co2", "distance_Å": 2.19, "neighbours": 1, "J_meV": 5.59}, {"pair": "Co2–Co2", "distance_Å": 6.73, "neighbours": 4, "J_meV": -0.05}, {"pair": "Co2–Co2", "distance_Å": 7.79, "neighbours": 8, "J_meV": 0.07}]}, "structure": {"cell": {"a": 8.831, "b": 8.931, "c": 9.215}, "sites": [["Sc", "8l", 0, 0.2847, 0.2354], ["Sc", "8m", 0.1922, 0, 0.176], ["Sc", "8n", 0.2842, 0.3128, 0], ["Co", "4g", 0, 0.1545, 0], ["Co", "4i", 0, 0, 0.3814], ["Sn", "2b", 0, 0.5, 0.5], ["Sn", "2d", 0.5, 0, 0.5]], "relaxed_in": "r²SCAN", "starting_structure": "a calculated one from the Alexandria database"}, "ground_state": {"method": "r²SCAN", "program": "dft", "energy_above_hull_meV_per_atom": 17, "magnetic_order": "ferrimagnetic", "kind_of_order_is_decided_in_this_method": false}, "notes_on_the_results": {"notes": ["In this calculation it is a metal.", "All of one atom's couplings add up to: Co2 +5.55 meV. The model fades them out between 7 and 14 Å, and each sum is of the faded ones, though the chief couplings are given whole.", "Cooled in UppASD, the model ends in a spiral or canted state, 0.28 meV per spin below this order. That gain is 9.3% of the cooled state's energy. In that state the Co2–Co2 pairs at 7.79 Å that are parallel in this order have a mean cosine of 0.00, and the Co2–Co2 pairs at 9.10 Å that are parallel in this order have a mean cosine of −1.00.", "In a classical Monte Carlo (UppASD) the cooled state orders at 2.7 K, against 24 K in mean field. Since that state isn't the collinear order that was calculated, neither of its temperatures is given as a value. Couplings from small turns may not hold so far from the calculated order, so they suggest only that turning some spins would lower it. Moments this small change their size as they turn, which the model leaves out, so the temperatures may be wrong by a factor of two or more.", "The remaining notes are on the crystal's structure and ground state.", "The magnetic order is undecided, since the lowest states are too close to rank with confidence. DFT often gives a metal weak moments that the real one lacks, so this one's may not be real."]}, "run_times": {"this_property": ["r²SCAN single point (18 atoms, 45 k-points, spin-polarised, light settings): 56 s on 4 vCPUs (Intel Xeon).", "r²SCAN single point with exchange couplings (18 atoms, 256 k-points, spin-polarised): 54 min on 16 vCPUs (Intel Xeon).", "UppASD, classical Heisenberg Monte Carlo temperature scan with the model's ground state (2 spins and 53 couplings per cell, supercells of some thousands of spins): 23 s on 16 vCPUs (Intel Xeon).", "Together these used 15 vCPU-hours."]}}